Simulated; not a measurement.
{"formula": "La4Co3C5", "space_group": "C2/m", "property": "plasma frequency and Fermi velocity", "method": {"name": "r²SCAN", "program": "The DFT code and BoltzTraP2 26.3.1", "known_error": "In our tests on 28 metals, its plasma frequencies missed the measured ones by 13% in the median and were mostly too high, most of all in the magnets Fe and FeSn, at 1.7 and 2.6 times the measured."}, "notes": ["BoltzTraP2 interpolated the bands from 1130 irreducible k-points. The sums over the Fermi surface are at 300 K, without spin–orbit coupling. The plasma frequency is Drude's, unscreened. All electrons are taken to have one mean free path λ, which isn't calculated. Correlations that make electrons heavier are left out.", "These are the figures of the magnetic order that is given, and can change much with that order.", "The remaining notes are on the crystal's structure and ground state.", "r²SCAN puts the magnetic metals Cr, Fe and Co too low in energy beside many of their compounds, so one that has been made can seem unstable, most of all where that element is among its competing phases.", "r²SCAN can give a metal moments that are too large, or that the real one lacks, and can choose the wrong order."], "values": {"plasma_frequency_eV": 1.4, "rms_fermi_velocity_1e5_m_per_s": 1.63, "resistivity_times_mean_free_path_1e-16_ohm_m2": 43.7, "lowest_plasma_frequency_eV": 1.12, "highest_plasma_frequency_eV": 1.69, "resistivity_times_mean_free_path_along_best_axis_1e-16_ohm_m2": 31.4, "resistivity_times_mean_free_path_along_worst_axis_1e-16_ohm_m2": 63.8}, "structure": {"cell": {"a": 11.659, "b": 3.885, "c": 9.689, "beta": 111.74}, "sites": [["La", "4i", 0.1028, 0, 0.3945], ["La", "4i", 0.2545, 0, 0.8381], ["Co", "2a", 0, 0, 0], ["Co", "4i", 0.4584, 0, 0.1641], ["C", "2b", 0, 0.5, 0], ["C", "4i", 0.3186, 0, 0.3809], ["C", "4i", 0.3988, 0, 0.3109]], "relaxed_in": "r²SCAN", "starting_structure": "a calculated one from the Alexandria database"}, "ground_state": {"method": "r²SCAN", "program": "dft", "energy_above_hull_meV_per_atom": 45, "magnetic_order": "antiferromagnetic"}, "notes_on_the_results": {"notes": ["The plasma frequency is 1.69 eV along c, 1.33 along b and 1.12 normal to the bc plane, with a root mean square of 1.40. On their own k-mesh, these sums have 0.48 states per eV and atom at the Fermi level.", "The resistivity times λ is 31.4 × 10⁻¹⁶ Ω m² along c, 47.5 along b and 63.8 normal to the bc plane, with a harmonic mean of 43.7."]}, "run_times": {"this_property": ["r²SCAN single point with band energies, 9 runs (24 atoms, 240 k-points, spin-polarised): from 61 s (bands at 60 k-points) to 3.3 min (bands at 320 k-points) on 16 vCPUs (AMD EPYC), summing to 21 min.", "BoltzTraP2, band interpolation and Boltzmann transport, 4 runs (24 atoms, 20 bands): from 5 s (60 irreducible k-points) to 12 s (1,130 irreducible k-points) on 4 vCPUs (AMD EPYC), summing to 28 s.", "Together these used 5.7 vCPU-hours."]}}